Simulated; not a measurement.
{"material": "amorphous SiO₂/largely crystalline HfO₂ with an oxide layer of Zr, at 10.9×10¹⁴ cations/cm²", "family": "thinner and thicker dipole layers between amorphous silica and largely crystalline hafnia", "design": {"dopant": "Zr", "codopant": null, "share": 50, "cations": 12}, "added_cations_1e14_per_cm2": {"Zr": 10.88}, "method": "Learned potentials made this structure. NEP89 quenched the two films, and PET-MAD relaxed them, and then, with every mass set to 25 u, melted the middle of the stack at 5000 K, held it at 3200 K for 4.5 ps, cooled it to 1400 K in 9 ps and then to 100 K, and relaxed it. r²SCAN at 500 eV (PAW, Γ point, dipole correction) then relaxed it for up to 12 steps, towards 0.12 eV/Å. Atoms tagged 0 stayed where the potentials put them, and those tagged 2 moved as one body. The undoped stacks' and crystalline oxides' values were calculated beforehand in the DFT code, with the same PAW files. A threshold shift is the vacuum step of a blank, which is the same stack with a layer of HfO₂, less this stack's. The blank's layer has as many cations as this one. What HSE06 adds to the blank is taken from a blank with eight. No cell was tested for whether bonds still join the silica to the hafnia.", "check_against_measurements": "At this dose the method failed its check. With La, Al and Y, mean shifts from the blank were 0.37 V off, where predicting no shift gives 0.29, though the three came out in the measured order. From the stack with no layer, which wasn't the check's zero, they were 0.20 V off. The measured values were interpolated or scaled from other doses, and the other elements and quantities are unchecked at this one. No measured shift was compared for Zr.", "limits": "There is no silicon channel, gate metal or fixed charge, and the layer was put at the interface by hand. The potentials have no explicit long-range electrostatics. PET-MAD's energies favour large dipoles more than r²SCAN's do, so it probably exaggerates differences between layers. The slab's free faces can set its gap. The melt's height is fixed by an assumed volume for each oxide, which the added thickness mostly repeats.", "note": "This is one small glass. Its step scatters from glass to glass by 0.6 to 1.2 V, depending on the layer, so only the mean of many is a prediction. A state's shares are as the DFT code divides it among the atoms, and another division would give other shares.", "zero_of_the_shifts": "The blank only adds HfO₂ to HfO₂, which should shift nothing, yet its vacuum step lies 0.41 ± 0.05 V from that of the stack with no layer, for an unknown cause. So the zero of these shifts is unsure by about that much, and those from the blank were mostly more negative than the measured ones. This layer's mean shift is negative from the blank and positive from the stack with no layer, so the calculation doesn't show which way it moves a threshold.", "threshold_shift_of_all_cells_V": {"mean": -0.118, "standard_error": 0.066, "cells": 128, "mean_from_the_stack_with_no_layer": 0.292}, "r2SCAN": {"vacuum_step_hafnia_less_silica_eV": -2.24, "slab_gap_eV": 3.651, "highest_filled_state_shares": {"Si": 0.03, "O": 0.95, "Hf": 0.0, "Zr": 0.01}, "lowest_empty_state_shares": {"Si": 0.0, "O": 0.41, "Hf": 0.57, "Zr": 0.03}, "threshold_shift_V": 0.811, "largest_force_left_eV_per_angstrom": 0.077, "dopants": {"Zr": {"effective_coordination_number": 5.41, "oxygen_bond_angstrom": 2.087, "share_of_its_oxygens_on_Si": 0.33, "share_of_its_oxygens_on_Hf": 0.61}}, "Si_O_Si_bridges": 40, "oxygens_on_one_Si": 16, "O_O_bonds": 0}, "structure_from_the_learned_potentials": {"cell_angstrom": [10.5, 10.5, 31.0], "elements": "Si Si O O O Si O Si Si O O Si O O Si O O O O O O Si O O Si Si Si Si O O O Si O O O O Si O Si O O O O O Si O O O Si O O Si O Si O O Si O O O Si O Si O O O O O Si O Si O O O O Hf O Hf O Hf O O Hf O Hf Hf O O Hf O O O Hf O Hf O Hf O O O Hf O Hf O Hf Hf O Hf O O O O O O O O O O O O Hf O O O O Hf Hf O O Hf O O O Hf Hf Hf O Hf O O Hf O O O O O Zr O O Zr Zr O Zr O Zr Zr O Zr O Zr O O O O O O O Zr O O O Zr O Zr O O O O Zr O", "tags": "011011000100011110110110101111011001110111111100100100111010000011000100212111112222122221121212211111221112212111212121221212121222212221112211111111111111111111111111111111111111", "positions_angstrom": [[5.265, 9.789, 6.426], [7.502, 5.81, 9.44], [5.284, 9.223, 14.783], [4.364, 3.748, 6.831], [8.52, 5.206, 10.532], [10.271, 5.342, 12.983], [2.082, 4.79, 7.482], [4.171, 7.804, 8.44], [0.012, 1.104, 7.153], [3.007, 9.322, 12.058], [4.382, 6.175, 8.159], [0.307, 8.926, 6.162], [2.952, 1.602, 7.636], [8.451, 0.579, 11.522], [9.834, 7.883, 11.529], [5.221, 2.903, 15.14], [2.035, 9.805, 21.949], [5.263, 8.869, 7.804], [9.266, 2.682, 10.496], [9.345, 8.984, 12.629], [6.665, 4.502, 8.952], [5.522, 7.61, 11.135], [1.787, 2.936, 9.363], [0.81, 10.486, 6.265], [9.72, 0.05, 12.373], [8.231, 9.89, 6.398], [8.508, 9.303, 17.108], [6.511, 9.001, 13.695], [2.695, 6.004, 11.385], [0.563, 0.011, 11.45], [0.596, 0.721, 8.651], [5.6, 9.679, 16.332], [1.029, 6.146, 13.608], [3.448, 6.298, 5.79], [4.139, 8.991, 5.5], [9.317, 6.61, 12.466], [2.174, 0.128, 11.662], [6.705, 2.55, 10.806], [2.056, 1.378, 8.969], [4.982, 6.455, 12.16], [9.268, 8.131, 10.03], [10.058, 0.836, 13.729], [6.663, 6.952, 10.208], [3.658, 4.325, 13.119], [9.761, 4.192, 10.413], [2.294, 1.215, 12.901], [1.498, 8.148, 5.37], [10.365, 4.466, 8.958], [8.09, 2.148, 11.478], [6.758, 9.815, 5.74], [2.825, 8.132, 7.581], [5.822, 3.441, 9.842], [8.307, 6.558, 8.251], [2.994, 7.885, 5.974], [4.363, 8.023, 10.037], [2.76, 0.657, 10.22], [3.988, 5.175, 11.786], [8.932, 0.849, 6.79], [0.903, 7.803, 11.489], [9.318, 9.075, 5.472], [3.603, 5.219, 7.051], [0.397, 2.699, 7.043], [4.455, 2.186, 7.438], [5.073, 0.924, 6.601], [4.66, 4.207, 10.667], [0.159, 4.413, 11.746], [5.297, 2.321, 8.837], [10.45, 8.149, 7.58], [1.056, 3.74, 8.151], [6.029, 8.781, 12.137], [9.045, 8.014, 8.409], [8.076, 9.159, 7.832], [2.096, 5.652, 25.57], [2.364, 2.213, 18.338], [9.092, 5.651, 25.566], [7.474, 1.955, 17.603], [3.847, 9.752, 19.995], [1.983, 3.338, 20.041], [5.335, 1.51, 12.955], [7.344, 0.687, 21.448], [9.085, 2.842, 25.626], [2.091, 0.401, 25.576], [0.343, 1.693, 25.204], [0.347, 0.439, 23.62], [8.992, 8.484, 20.278], [9.098, 9.53, 24.106], [9.097, 0.402, 25.578], [0.342, 3.166, 23.818], [3.844, 6.941, 25.202], [9.016, 3.23, 18.105], [3.839, 4.259, 19.976], [5.593, 8.091, 25.629], [7.342, 5.948, 21.546], [5.589, 0.401, 25.562], [0.342, 5.937, 21.525], [7.352, 0.434, 23.62], [2.095, 4.279, 24.098], [0.759, 4.864, 17.148], [1.45, 10.218, 16.845], [8.809, 0.34, 17.655], [5.726, 3.38, 20.138], [9.082, 1.812, 21.678], [9.089, 4.276, 24.1], [7.33, 5.688, 23.62], [0.608, 1.027, 18.014], [3.788, 0.489, 21.556], [9.295, 4.991, 14.245], [5.587, 4.281, 24.102], [2.096, 2.843, 25.627], [3.133, 7.036, 14.773], [2.094, 8.093, 25.628], [0.352, 4.614, 19.945], [0.209, 7.268, 19.906], [5.592, 9.787, 21.98], [7.348, 8.412, 23.817], [9.168, 9.816, 21.88], [5.589, 5.649, 25.58], [9.079, 7.082, 21.784], [3.832, 0.432, 23.615], [2.267, 1.819, 21.344], [5.594, 9.523, 24.099], [5.586, 2.841, 25.627], [2.078, 4.54, 21.911], [3.845, 8.408, 23.809], [7.296, 7.316, 19.999], [3.839, 1.692, 25.196], [1.974, 5.378, 15.414], [3.841, 3.156, 23.801], [2.115, 7.046, 21.565], [7.343, 6.941, 25.204], [0.347, 8.412, 23.807], [0.348, 5.689, 23.615], [7.336, 3.161, 23.807], [0.363, 0.639, 21.459], [0.347, 6.945, 25.198], [2.095, 9.529, 24.1], [3.848, 5.685, 23.618], [3.839, 5.833, 21.464], [0.493, 9.969, 19.774], [0.154, 1.911, 16.335], [7.339, 1.695, 25.198], [9.099, 8.091, 25.63], [0.257, 2.04, 19.865], [0.967, 3.79, 14.778], [3.995, 7.189, 19.896], [5.637, 2.887, 18.151], [2.434, 7.531, 12.721], [5.407, 1.756, 21.299], [0.841, 7.138, 15.965], [2.541, 8.506, 16.126], [3.83, 2.412, 13.646], [7.971, 2.712, 15.832], [1.199, 0.724, 14.854], [6.045, 0.77, 16.465], [9.089, 3.328, 20.203], [9.054, 7.165, 14.792], [2.966, 1.67, 15.418], [2.183, 8.39, 19.983], [8.992, 6.071, 16.527], [9.802, 3.835, 15.998], [9.257, 8.94, 15.744], [7.35, 4.582, 20.033], [5.585, 4.537, 21.922], [1.931, 7.776, 18.091], [1.771, 9.341, 14.449], [7.303, 9.801, 20.032], [7.349, 10.354, 13.974], [5.585, 8.436, 20.362], [6.911, 8.958, 17.03], [9.115, 4.566, 21.937], [5.569, 7.061, 21.849], [4.039, 2.756, 16.793], [8.004, 2.714, 12.983], [0.078, 6.669, 17.757], [7.418, 2.017, 19.802], [4.241, 9.252, 17.069], [9.19, 8.327, 18.224], [3.419, 4.522, 16.502], [6.837, 1.763, 14.292], [7.279, 7.653, 14.201]]}, "structure_after_r2SCAN": {"cell_angstrom": [10.5, 10.5, 31.0], "elements": "Si Si O O O Si O Si Si O O Si O O Si O O O O O O Si O O Si Si Si Si O O O Si O O O O Si O Si O O O O O Si O O O Si O O Si O Si O O Si O O O Si O Si O O O O O Si O Si O O O O Hf O Hf O Hf O O Hf O Hf Hf O O Hf O O O Hf O Hf O Hf O O O Hf O Hf O Hf Hf O Hf O O O O O O O O O O O O Hf O O O O Hf Hf O O Hf O O O Hf Hf Hf O Hf O O Hf O O O O O Zr O O Zr Zr O Zr O Zr Zr O Zr O Zr O O O O O O O Zr O O O Zr O Zr O O O O Zr O", "tags": "011011000100011110110110101111011001110111111100100100111010000011000100212111112222122221121212211111221112212111212121221212121222212221112211111111111111111111111111111111111111", "positions_angstrom": [[5.265, 9.789, 6.426], [7.51, 5.8, 9.439], [5.308, 9.026, 14.742], [4.364, 3.748, 6.831], [8.526, 5.188, 10.533], [10.359, 5.243, 12.939], [2.082, 4.79, 7.482], [4.171, 7.804, 8.44], [0.012, 1.104, 7.153], [3.031, 9.301, 12.062], [4.382, 6.175, 8.159], [0.307, 8.926, 6.162], [2.952, 1.602, 7.636], [8.436, 0.524, 11.458], [9.888, 7.831, 11.501], [5.16, 2.717, 15.239], [2.01, 9.226, 22.042], [5.263, 8.869, 7.804], [9.24, 2.656, 10.513], [9.344, 8.923, 12.581], [6.665, 4.502, 8.952], [5.493, 7.593, 11.114], [1.786, 2.934, 9.365], [0.81, 10.486, 6.265], [9.704, -0.015, 12.3], [8.231, 9.89, 6.398], [8.352, 8.974, 17.178], [6.515, 8.898, 13.632], [2.664, 5.931, 11.403], [0.573, -0.03, 11.416], [0.596, 0.721, 8.651], [5.538, 9.462, 16.297], [1.075, 6.088, 13.582], [3.448, 6.298, 5.79], [4.139, 8.991, 5.5], [9.416, 6.544, 12.436], [2.183, 0.092, 11.637], [6.691, 2.551, 10.833], [2.056, 1.378, 8.969], [4.907, 6.488, 12.179], [9.292, 8.103, 10.024], [10.023, 0.757, 13.667], [6.637, 6.903, 10.224], [3.71, 4.306, 13.167], [9.753, 4.156, 10.395], [2.286, 1.168, 12.896], [1.498, 8.148, 5.37], [10.365, 4.466, 8.958], [8.067, 2.095, 11.483], [6.758, 9.815, 5.74], [2.825, 8.132, 7.581], [5.828, 3.437, 9.843], [8.307, 6.558, 8.251], [2.994, 7.885, 5.974], [4.334, 8.016, 10.036], [2.77, 0.652, 10.216], [3.98, 5.148, 11.805], [8.932, 0.849, 6.79], [0.958, 7.797, 11.479], [9.318, 9.075, 5.472], [3.603, 5.219, 7.051], [0.397, 2.699, 7.043], [4.455, 2.186, 7.438], [5.073, 0.924, 6.601], [4.68, 4.209, 10.689], [0.222, 4.345, 11.682], [5.297, 2.321, 8.837], [10.45, 8.149, 7.58], [1.056, 3.74, 8.151], [6.019, 8.776, 12.08], [9.045, 8.014, 8.409], [8.076, 9.159, 7.832], [2.029, 5.094, 25.645], [2.181, 2.05, 18.271], [9.025, 5.094, 25.641], [7.386, 1.661, 17.599], [3.775, 9.186, 20.053], [1.93, 2.766, 20.16], [5.297, 1.428, 12.991], [7.262, 0.12, 21.504], [9.018, 2.285, 25.701], [2.023, -0.156, 25.651], [0.276, 1.136, 25.279], [0.28, -0.118, 23.695], [8.974, 7.957, 20.362], [9.031, 8.973, 24.181], [9.03, -0.155, 25.653], [0.275, 2.608, 23.893], [3.777, 6.384, 25.277], [9.154, 2.583, 18.212], [3.776, 3.71, 20.075], [5.526, 7.534, 25.704], [7.299, 5.39, 21.605], [5.522, -0.156, 25.637], [0.263, 5.355, 21.568], [7.284, -0.123, 23.695], [2.027, 3.722, 24.174], [0.651, 4.66, 17.073], [1.18, 10.118, 16.8], [8.712, 0.018, 17.653], [5.671, 2.834, 20.218], [9.005, 1.235, 21.75], [9.022, 3.719, 24.175], [7.263, 5.13, 23.695], [0.293, 1.024, 17.839], [3.745, -0.1, 21.63], [9.256, 4.867, 14.094], [5.52, 3.724, 24.178], [2.029, 2.286, 25.702], [3.089, 6.989, 14.851], [2.027, 7.536, 25.703], [0.292, 3.947, 20.088], [0.085, 6.578, 19.844], [5.532, 9.212, 22.049], [7.281, 7.854, 23.892], [9.032, 9.256, 22.011], [5.522, 5.092, 25.656], [9.047, 6.529, 21.853], [3.765, -0.125, 23.69], [2.231, 1.212, 21.397], [5.527, 8.965, 24.174], [5.519, 2.284, 25.702], [2.027, 3.98, 22.01], [3.778, 7.85, 23.884], [7.239, 6.744, 20.072], [3.772, 1.135, 25.271], [1.959, 5.306, 15.384], [3.774, 2.598, 23.876], [2.005, 6.472, 21.599], [7.276, 6.383, 25.279], [0.28, 7.854, 23.882], [0.281, 5.131, 23.69], [7.269, 2.604, 23.882], [0.291, 0.023, 21.544], [0.28, 6.388, 25.273], [2.028, 8.972, 24.176], [3.781, 5.127, 23.693], [3.764, 5.28, 21.527], [0.292, 9.164, 20.094], [0.068, 1.858, 16.118], [7.272, 1.138, 25.273], [9.032, 7.534, 25.705], [0.22, 1.375, 19.939], [0.923, 3.78, 14.621], [3.913, 6.62, 19.962], [5.543, 2.513, 18.198], [2.468, 7.504, 12.725], [5.333, 1.189, 21.351], [0.74, 6.997, 15.923], [2.364, 8.428, 16.162], [3.813, 2.375, 13.688], [7.89, 2.601, 15.92], [1.164, 0.625, 14.764], [6.132, 0.502, 16.387], [9.043, 2.721, 20.308], [8.988, 6.991, 14.692], [2.867, 1.617, 15.42], [2.089, 7.869, 20.068], [8.91, 5.8, 16.406], [9.722, 3.754, 15.819], [9.076, 8.657, 15.793], [7.321, 4.012, 20.097], [5.539, 3.977, 21.991], [1.814, 7.558, 18.109], [1.708, 9.228, 14.415], [7.253, 9.239, 20.109], [7.353, 10.242, 13.923], [5.533, 7.849, 20.417], [6.741, 8.666, 17.109], [9.036, 4.0, 22.027], [5.501, 6.491, 21.912], [3.892, 2.64, 16.86], [7.973, 2.584, 13.021], [-0.038, 6.438, 17.692], [7.326, 1.48, 19.835], [4.099, 9.222, 16.962], [9.024, 7.967, 18.272], [3.351, 4.415, 16.52], [6.794, 1.621, 14.315], [7.256, 7.502, 14.041]]}, "run_times": ["melt and quench of 2 cells with the learned potential PET-MAD, 64 runs (180 atoms): 3,702 to 5,894 s each on 4 vCPUs (AMD EPYC, Intel Xeon).", "r²SCAN relaxation, 128 runs (180 atoms): 91 to 1,520 s each on 16 vCPUs (AMD EPYC, Intel Xeon).", "HSE06 single point, 4 runs (180 atoms): 464 to 622 s each on 16 vCPUs (AMD EPYC)."]}